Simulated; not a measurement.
{"formula": "TiGaAl", "space_group": "I4_1/amd", "property": "electric field gradients and quadrupole couplings", "method": {"name": "r²SCAN", "program": "dft", "known_error": "In our tests on 74 crystals, 83 quadrupole couplings of various elements lay typically 10% from the measured ones, and within 25% four times in five, though small ones can be far off."}, "notes": ["The gradients are for atoms at rest. Vzz is the tensor's principal value of largest size. A coupling is the size of eQVzz/h, for the isotope's tabulated quadrupole moment Q (Stone, IAEA, INDC(NDS)-0833, 2021)."], "caution": "Some of these results are doubtful; see the notes after them.", "values": {"sites": {"Ti": {"Vzz_1e21_V_per_m2": 1.58, "asymmetry": 0.97, "isotope": "49Ti", "quadrupole_coupling_size_MHz": 9.42, "highest_NQR_line_MHz": 1.81}, "Ga": {"Vzz_1e21_V_per_m2": -5.67, "asymmetry": 0.98, "isotope": "69Ga", "quadrupole_coupling_size_MHz": 23.4, "highest_NQR_line_MHz": 13.5}, "Al": {"Vzz_1e21_V_per_m2": 2.66, "asymmetry": 0.81, "Vzz_axis": "at right angles to c", "isotope": "27Al", "quadrupole_coupling_size_MHz": 9.44, "highest_NQR_line_MHz": 2.58}}}, "structure": {"origin_choice": 2, "cell": {"a": 3.919, "c": 24.063}, "sites": [["Ti", "8e", 0, 0.25, 0.2969], ["Ga", "8e", 0, 0.25, 0.7893], ["Al", "8e", 0, 0.25, 0.1251]], "relaxed_in": "r²SCAN", "starting_structure": "a calculated one from the Open Quantum Materials Database"}, "ground_state": {"method": "r²SCAN", "program": "dft", "energy_above_hull_meV_per_atom": 1, "magnetic_order": "none"}, "notes_on_the_results": {"notes": ["By Löwdin's projections, Al's p orbital along the axis of Vzz holds 0.62 electrons, and the two across it 0.79 each on average. These counts move charge from anions to cations, so they compare only between sites with like neighbours, and to about 0.03 electron. In our tests an imbalance of under 0.2 electron followed the gradient poorly.", "At Ti and Ga, a coarser mesh of k-points may change the gradient by up to a quarter, or by 0.04 × 10²¹ V/m² where it is small.", "Where the asymmetry is near 1, Vzz's sign and axis say little."]}, "run_times": {"this_property": ["r²SCAN single point with electric field gradients (12 atoms, 1,024 k-points): 11 s on 16 vCPUs (AMD EPYC).", "r²SCAN single point with electric field gradients (12 atoms, 484 k-points): 16 s on 4 vCPUs (AMD EPYC).", "r²SCAN single point (12 atoms, 484 k-points): 27 s on 4 vCPUs (AMD EPYC).", "Together these used 5.8 vCPU-minutes."]}}